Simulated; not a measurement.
{"formula": "GaO(OH)", "space_group": "Pmn2_1", "property": "phonon spectrum", "method": {"name": "harmonic phonons by finite displacements in r²SCAN", "program": "The DFT code for the forces and phonopy 4.13 for the interpolation, with our own scripts for the force constants and sums", "known_error": "In our tests of r²SCAN on insulators without moments, the highest optical frequency at Γ, without any longitudinal shift, was typically 1.3% from the measured one (91 crystals) and the entropy at 298 K 1.2% (62), with nine in ten within about 6 and 4%, but one soft polar mode was 30% too low."}, "notes": ["The force constants are from frozen waves at 9 distinct wavevectors, on a superlattice that is at least 10 Å across.", "The LO–TO splitting is from Born charges and ε∞ found by perturbation theory with r²SCAN.", "The optical frequencies at Γ are without the shift of the longitudinal modes.", "The sums over the modes are given whether or not the crystal survives to each temperature, and leave out anharmonicity and thermal expansion.", "An instability between the calculated wavevectors could be missed, as could a weak one to a uniform strain.", "The Debye temperature is that of a Debye spectrum with the same mean frequency, and can lie far from the usual one, which rests on the sound waves.", "The dispersion's lines are in the reciprocal axes of the conventional cell, and run from Γ up to the wave that doubles the primitive cell. A point with * is interpolated, which is least sure for the lowest branches, and can make a real mode imaginary. At ζ = 0 the longitudinal modes have their shift for that direction.", "Wavevectors q are in the reciprocal axes of the conventional cell.", "The remaining notes are on the crystal's structure and ground state.", "A real form can lie above another if it is made at high pressure or temperature. DFT can also misrank two forms, as r²SCAN puts rutile above anatase, and hcp Co above bcc.", "The gap in r²SCAN is typically 20 to 30% too narrow, by our tests."], "values": {"has_imaginary_modes": false, "highest_frequency_cm-1": 2968, "optical_frequencies_at_gamma_cm-1": [158, 215, 231, 300, 305, 326, 330, 341, 448, 480, 494, 505, 548, 557, 700, 1114, 1144, 1285, 1332, 2778, 2801], "highest_longitudinal_frequency_at_gamma_cm-1": 2968, "frequencies_at_zone_boundary_cm-1": {"q = (0, 1/2, 0)": [112, 141, 153, 169, 211, 255, 291, 292, 337, 338, 383, 456, 457, 494, 505, 587, 603, 715, 1121, 1141, 1308, 1328, 2858, 2872], "q = (0, 0, 1/2)": [118, 118, 147, 147, 217, 217, 319, 319, 347, 347, 432, 432, 479, 479, 530, 530, 681, 681, 1129, 1129, 1312, 1312, 2818, 2818], "q = (0, 1/2, 1/2)": [139, 139, 144, 144, 273, 273, 314, 314, 337, 337, 408, 408, 476, 476, 562, 562, 654, 654, 1131, 1131, 1301, 1301, 2836, 2836], "q = (1/2, 1/2, 0)": [146, 146, 164, 164, 287, 287, 323, 323, 399, 399, 437, 437, 486, 486, 598, 598, 628, 628, 1194, 1194, 1288, 1288, 2785, 2785], "q = (1/2, 1/2, 1/2)": [161, 161, 191, 191, 295, 295, 332, 332, 374, 374, 425, 425, 484, 484, 558, 558, 656, 656, 1196, 1196, 1289, 1289, 2787, 2787], "q = (1/2, 0, 1/2)": [164, 164, 175, 175, 310, 310, 328, 328, 363, 363, 457, 457, 490, 490, 569, 569, 641, 641, 1182, 1182, 1295, 1295, 2760, 2760], "q = (1/2, 0, 0)": [174, 174, 177, 177, 299, 299, 350, 350, 386, 386, 456, 456, 473, 473, 588, 588, 627, 627, 1189, 1189, 1290, 1290, 2758, 2758]}, "dispersion_cm-1": {"(ζ, 0, 0)": {"ζ = 0": [0, 0, 0, 158, 215, 231, 300, 326, 330, 341, 351, 480, 494, 505, 548, 557, 613, 700, 1114, 1180, 1285, 1332, 2778, 2801], "ζ = 1/8*": [54, 55, 112, 191, 214, 229, 299, 322, 342, 357, 379, 471, 490, 521, 540, 556, 615, 695, 1124, 1184, 1284, 1326, 2772, 2796], "ζ = 1/4*": [105, 106, 190, 220, 227, 251, 310, 322, 348, 404, 426, 452, 477, 521, 551, 563, 617, 679, 1147, 1193, 1283, 1314, 2761, 2784], "ζ = 3/8*": [145, 147, 189, 202, 279, 288, 336, 338, 358, 422, 440, 455, 463, 496, 575, 582, 615, 655, 1171, 1196, 1284, 1300, 2754, 2769], "ζ = 1/2": [174, 174, 177, 177, 299, 299, 350, 350, 386, 386, 456, 456, 473, 473, 588, 588, 627, 627, 1189, 1189, 1290, 1290, 2758, 2758]}, "(0, ζ, 0)": {"ζ = 0": [0, 0, 0, 158, 215, 251, 300, 305, 330, 341, 443, 448, 494, 505, 546, 557, 562, 730, 1114, 1144, 1312, 1332, 2778, 2968], "ζ = 1/8*": [39, 51, 63, 156, 219, 249, 303, 304, 332, 335, 437, 450, 484, 503, 537, 556, 580, 727, 1115, 1144, 1311, 1331, 2784, 2959], "ζ = 1/4*": [74, 96, 122, 151, 218, 253, 297, 303, 329, 335, 417, 452, 469, 499, 521, 570, 594, 722, 1117, 1143, 1310, 1330, 2803, 2935], "ζ = 3/8*": [100, 132, 145, 166, 207, 259, 292, 293, 335, 337, 393, 455, 461, 495, 510, 582, 601, 717, 1120, 1142, 1309, 1328, 2830, 2902], "ζ = 1/2": [112, 141, 153, 169, 211, 255, 291, 292, 337, 338, 383, 456, 457, 494, 505, 587, 603, 715, 1121, 1141, 1308, 1328, 2858, 2872]}, "(0, 0, ζ)": {"ζ = 0": [0, 0, 0, 158, 216, 231, 305, 326, 330, 340, 445, 448, 480, 497, 505, 548, 661, 700, 1114, 1144, 1285, 1348, 2801, 2843], "ζ = 1/8*": [32, 41, 64, 156, 213, 232, 306, 327, 330, 344, 437, 451, 476, 503, 503, 546, 662, 699, 1115, 1143, 1286, 1345, 2802, 2841], "ζ = 1/4*": [64, 81, 120, 149, 204, 235, 309, 327, 331, 352, 424, 458, 465, 497, 514, 542, 666, 695, 1118, 1140, 1291, 1336, 2805, 2835], "ζ = 3/8*": [93, 117, 137, 156, 199, 232, 314, 323, 338, 355, 421, 449, 468, 489, 523, 536, 672, 689, 1123, 1135, 1300, 1324, 2811, 2827], "ζ = 1/2": [118, 118, 147, 147, 217, 217, 319, 319, 347, 347, 432, 432, 479, 479, 530, 530, 681, 681, 1129, 1129, 1312, 1312, 2818, 2818]}}, "density_of_states": {"bin_width_cm-1": 200, "percent_of_modes": [15, 26, 25, 8, 0, 8, 8, 0, 0, 0, 0, 0, 0, 5, 3]}, "mean_frequency_cm-1": 721, "mean_frequency_by_element_cm-1": {"Ga": 231, "O": 487, "H": 1679}, "debye_temperature_of_the_mean_frequency_K": 1383, "widest_gap_cm-1": 1406, "branch_groups": [{"branches": 18, "range_cm-1": [0, 730], "kinetic_energy_percent": {"O": 65, "Ga": 33}}, {"branches": 2, "range_cm-1": [1114, 1196], "kinetic_energy_percent": {"H": 95}}, {"branches": 2, "range_cm-1": [1283, 1348], "kinetic_energy_percent": {"H": 97}}, {"branches": 2, "range_cm-1": [2754, 2968], "kinetic_energy_percent": {"H": 93}}], "zero_point_energy_meV_per_atom": 134.1, "vibrational_free_energy_meV_per_atom": {"50 K": 134, "100 K": 133, "200 K": 128, "298 K": 118, "600 K": 59, "1000 K": -66}, "vibrational_entropy_J_per_K_mol_atoms": {"50 K": 0.4, "100 K": 2.2, "200 K": 7.4, "298 K": 12.5, "600 K": 24.5, "1000 K": 35.1}, "isochoric_heat_capacity_J_per_K_mol_atoms": {"50 K": 1.2, "100 K": 4.6, "200 K": 10.8, "298 K": 14.4, "600 K": 19.5, "1000 K": 22.0}, "isochoric_specific_heat_at_298_K_J_per_g_K": 0.563, "mean_on_site_force_constant_N_per_m": {"Ga": 281, "O": 305, "H": 203}, "rms_displacement_along_one_axis_at_298_K_Å": {"Ga": 0.061, "O": 0.067, "H": 0.121}, "rms_displacement_along_one_axis_at_0_K_Å": {"Ga": 0.036, "O": 0.051, "H": 0.113}, "rms_displacement_by_axis_at_298_K_Å": {"Ga": {"a": 0.056, "b": 0.065, "c": 0.062}, "O": {"a": 0.067, "b": 0.067, "c": 0.067}, "H": {"a": 0.134, "b": 0.113, "c": 0.116}}}, "measured": ["Measured on GaHO2 (Pnma): standard entropy 51.6 J/(mol K) (298.15 K, low-temperature heat capacity calorimetry).", "Measured on GaHO2 (Pnma): standard entropy 51.6 J/(mol K), or 12.9 J/(K·mol of atoms) (298.15 K, low-temperature heat capacity calorimetry)."], "structure": {"cell": {"a": 2.958, "b": 4.346, "c": 4.905}, "sites": [["Ga", "2a", 0, 0.2216, 0], ["O", "2a", 0, 0.0068, 0.3473], ["O", "2a", 0, 0.4983, 0.642], ["H", "2a", 0, 0.3117, 0.5184]], "relaxed_in": "r²SCAN", "starting_structure": "a calculated one from the Materials Project"}, "ground_state": {"method": "r²SCAN", "program": "dft", "energy_above_hull_meV_per_atom": 14, "magnetic_order": "none"}, "notes_on_the_results": {"notes": ["The zone's boundary is listed only where a wave doubles the cell. The softest mode there has 83% of its kinetic energy on Ga and 17% on O, and moves the atoms mostly along a.", "The remaining notes are on the crystal's structure and ground state.", "The crystal lies 14 meV per atom above another structure of this formula, a measured one (COD 2106422) in space group Pnma."]}, "run_times": {"this_property": ["r²SCAN single point, 65 runs: from 5 s (8 atoms, 256 k-points) to 18 s (16 atoms, 128 k-points) on 4 vCPUs (AMD EPYC), summing to 13 min.", "r²SCAN single point, 24 runs (32 atoms, 64 k-points): 7 to 19 s each on 16 vCPUs, summing to 4.4 min.", "r²SCAN DFPT permittivity and Born charges with their ground state (8 atoms, 144 k-points, further k-points of its own for the field's response): 10 s on 4 vCPUs (Intel Xeon 6975P-C).", "phonopy, phonon spectrum and thermal properties from given force constants (8 atoms): 2 s on 4 vCPUs (Intel Xeon).", "phonopy, phonon density of states from given force constants (8 atoms): 2 s on 4 vCPUs (Intel Xeon).", "phonopy, phonon dispersion from given force constants (8 atoms): 2 s on 4 vCPUs (Intel Xeon).", "Together these used 2.0 vCPU-hours."]}}